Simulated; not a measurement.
{"formula": "K2CdPuS4", "space_group": "P2/m", "property": "magnetic ordering temperature, exchange couplings and magnons", "method": {"name": "r²SCAN+rVV10 fit to collinear orders' energies, with a classical Monte Carlo", "program": "The DFT code and UppASD 6.0.2", "known_error": "Our tests had too few crystals with such spins to give its error."}, "notes": ["These values belong to the calculated collinear order, which may well not be the real one, and another order would have others.", "The couplings are from the energies of collinear orders, with the relaxed crystal held. 16 runs were made, in cells of up to 32 atoms. The k-meshes have 24 to 48 points.", "The Curie–Weiss temperature is much rougher than an ordering temperature, and can have the wrong sign where couplings compete.", "With the same couplings, quantum spins S would have mean-field and Curie–Weiss temperatures (S + 1)/S times as large as these classical ones.", "The remaining notes are on the crystal's structure and ground state.", "A partly filled 5f shell has several states in r²SCAN, and a calculation can end in one that is up to 0.1 eV per atom above the lowest, with another gap and another ranking of the magnetic orders.", "r²SCAN puts the filled 5f levels of plutonium too high and the empty ones too low, so the real gap may be much wider than r²SCAN's.", "r²SCAN+rVV10 can choose the wrong magnetic order, or give one to a crystal that really has none."], "caution": "Some of these results are doubtful; see the notes after them.", "values": {"curie_temperature_K": null}, "structure": {"cell": {"a": 6.81, "b": 4.052, "c": 7.656, "beta": 108.49}, "sites": [["K", "1a", 0, 0, 0], ["K", "1e", 0.5, 0.5, 0], ["Cd", "1f", 0, 0.5, 0.5], ["Pu", "1g", 0.5, 0, 0.5], ["S", "2m", 0.2396, 0, 0.7001], ["S", "2n", 0.2747, 0.5, 0.2939]], "relaxed_in": "r²SCAN+rVV10", "starting_structure": "a calculated one from the Alexandria database"}, "ground_state": {"method": "r²SCAN+rVV10", "program": "dft", "energy_above_hull_meV_per_atom": 22, "magnetic_order": "ferromagnetic", "kind_of_order_is_decided_in_this_method": false}, "notes_on_the_results": {"notes": ["Because of the f moments of Pu, none of the figures below is given as a value.", "They are fitted to E = −Σ J e·e over pairs of unit vectors, so a positive J favours parallel spins. There are 5 couplings, out to 8.1 Å, which take in those of longer bonds. Of the couplings, 1 is too small to tell from none, and taken as none. The fit misses the energies by 0.09 meV per spin, where those energies span 4.1 meV per spin. So large a misfit could hide weak couplings that matter, so the results are rough. The spins are Pu 4.0 μB, by the orders' net moments. Spin–orbit coupling is left out, and the functional describes the f moments of Pu badly, so what follows may be far from the truth.", "The chief couplings in meV, each with the first atom's number of such neighbours: Pu–Pu +1.55 (2 at 4.05 Å), +0.41 (2 at 6.81 Å), +0.23 (4 at 7.92 Å), +0.10 (2 at 8.10 Å).", "All of one atom's couplings add up to: Pu +5.03 meV.", "In the model this order is stable against every small turn, so no spiral, canting or other order lies lower.", "In a classical Monte Carlo (UppASD) it orders at 8.8 K, against 19 K in mean field. In one direction its order has next to no stiffness, since its layers or chains are hardly coupled or since couplings cancel, and a lone layer or chain of such spins never quite orders. So the Monte Carlo's figure is only an estimate: the temperature at which the order spreads across the finite sample that was simulated, or across one of its layers. Whether and where the real crystal orders would depend on its anisotropy and on quantum fluctuations, which are left out. The Curie–Weiss temperature is +19 K for these classical spins.", "Magnons, by UppASD's linear spin-wave theory without anisotropy: their band is 4.0 meV wide, and some spins twist almost freely, at least in one direction, so no stiffness is given for the long waves.", "The remaining notes are on the crystal's structure and ground state.", "The ground state's moments on plutonium are the spins alone, without the orbital moments that spin–orbit coupling brings. The real moments on plutonium, and their order, may be quite different, or they may vanish.", "The magnetic order is undecided, since the lowest states are too close to rank with confidence."]}, "run_times": {"this_property": ["r²SCAN+rVV10 single point, 16 runs (spin-polarised): from 21 s (16 atoms, 48 k-points) to 4.7 min (32 atoms, 24 k-points) on 16 vCPUs, summing to 21 min.", "UppASD, classical Heisenberg Monte Carlo temperature scan with the model's ground state and spin waves (1 spin and 5 couplings per cell, supercells of some thousands of spins): 20 s on 16 vCPUs (AMD EPYC).", "Together these used 5.6 vCPU-hours."]}}